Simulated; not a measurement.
{"formula": "Nb9O21(PO4)", "space_group": "I-4", "property": "point defect", "of": {"defect": "Nb vacancy", "site": ["Nb", "8g", 0.1131, 0.6709, -0.0036]}, "method": {"name": "r²SCAN supercell at one k-point, searched from several starting structures in PBEsol, relaxed in VASP, given its energies by single points in our DFT code, corrected for its size, and set against HSE06's band edges", "program": "VASP 6.6.1 for the supercells' structures, with our DFT code for their energies, our DFT code for the band edges and the permittivity, and pydefect 0.10.1 for the correction", "known_error": "This sort of defect wasn't checked systematically, but donors' levels deeper than 0.1 eV were 0.4 eV from measured ones on average, and anion vacancies' 0.6 eV; formation energies were 0.5 eV off for Schottky and Frenkel pairs, nearly all in halides, and a like calculation of neutral oxygen vacancies was 0.8 eV off. All those tests but the oxygen vacancies' had VASP's energies for the supercells, and not our DFT code's. The cells weren't relaxed again in our DFT code, which would usually change the energies only slightly."}, "notes": ["Each charge's spin was chosen at a k-point that splits degenerate levels, and in PBEsol unless another came close there, so a higher one may be the true one. Only the nearest neighbours are listed, so longer bonds may be left out. In such a compound of Nb, HSE06's gap may be too wide as well as too narrow, and the levels' depths err with it. The edges' error also passes into the formation energies of charged states, and of those with a shallow or localised carrier.", "The remaining notes are on the crystal's structure and ground state.", "The gap in r²SCAN is typically 20 to 30% too narrow, by our tests."], "caution": "Some of these results are doubtful; see the notes after them.", "structure": {"cell": {"a": 15.671, "c": 3.823}, "sites": [["Nb", "2a", 0, 0, 0], ["Nb", "8g", 0.1093, 0.2181, -0.0068], ["Nb", "8g", 0.1131, 0.6709, -0.0036], ["P", "2c", 0, 0.5, 0.25], ["O", "2b", 0, 0, 0.5], ["O", "8g", 0.0106, 0.7198, -0.0097], ["O", "8g", 0.0508, 0.4352, 0.469], ["O", "8g", 0.053, 0.116, -0.0023], ["O", "8g", 0.1128, 0.252, 0.4912], ["O", "8g", 0.1554, 0.3553, -0.0095], ["O", "8g", 0.1753, 0.7799, 0.0175]], "relaxed_in": "r²SCAN", "starting_structure": "a measured one from the Crystallography Open Database"}, "values": {"host_band_gap_eV": 3.69, "stable_charges": [1, 0, -1, -5], "transition_levels": [{"charges": "+1/0", "above_valence_band_eV": 1.08, "below_conduction_band_eV": 2.61}, {"charges": "0/-1", "above_valence_band_eV": 1.6, "below_conduction_band_eV": 2.08}, {"charges": "-1/-5", "above_valence_band_eV": 2.06, "below_conduction_band_eV": 1.62}], "formation_energy_with_fermi_level_at_valence_band_top_eV": {"+1": 5.17, "0": 6.25, "-1": 7.85, "-2": 10.78, "-5": 16.11}, "formation_energy_with_fermi_level_in_mid_gap_eV": 6.01, "growth_for_these_energies": {"favours_the_defect": "most", "chemical_potentials_from_elements_at_0_K_eV": {"Nb": -7.39}, "in_equilibrium_with": ["O₂ gas at 1000 K and 1 bar", "solid NbO(PO₄) from the Materials Project"]}, "opposite_growth": {"chemical_potentials_from_elements_at_0_K_eV": {"Nb": -1.72}, "in_equilibrium_with": ["solid Nb₁₂O₂₉ from the Materials Project", "solid NbP from the Materials Project"], "adds_to_formation_energy_eV": 5.67}, "unpaired_electrons": {"+1": 0, "0": 1, "-1": 2, "-5": 0}}, "ground_state": {"method": "r²SCAN", "program": "our DFT code", "energy_above_hull_meV_per_atom": 0, "magnetic_order": "none"}, "notes_on_the_results": {"notes": ["By its imaginary polar vibration the perfect crystal would distort at 0 K, and these numbers are for the undistorted form.", "Charges from +1 to −5 were calculated, in a supercell of 105 atoms whose images lie 11.5 Å apart. There, at one mean-value k-point, away from Γ, VASP relaxed 68 defect structures with PBEsol, and then, with r²SCAN, the best at each charge that the defect held. A relaxation stops, often at its first step in the second functional, once it is predicted to gain under 4 meV more in the first or 8 meV in the second, and that gain is counted. One that runs out of steps may have up to 50 meV left. The size correction (after Kumagai and Oba) uses a static permittivity taken as 49 to over 200 by axis. In our DFT code's perturbation theory with r²SCAN a polar vibration is imaginary, at 150i cm⁻¹, so the crystal has no static permittivity of its own, and that vibration is taken as real and very soft. Of three sites it is on the one that is lowest at a charge of −5, by 0.12 and 3.07 eV in PBEsol. Its other charges were started only there, and on another site its levels may differ.", "Aligned by the mean electrostatic potential, HSE06's valence-band top lies 0.72 eV below r²SCAN's, and its conduction-band bottom 0.31 eV above r²SCAN's, whose gap is 2.65 eV with the supercell's settings. Unless it is said below, a deep level stays put while those edges move, so its depth changes by that edge's shift.", "The formation energies and levels are from single points in our DFT code with r²SCAN, at the same k-point, on the structures that VASP relaxed: the perfect cell's and the defect's at charges of +1, 0, −1, −2, −3, −4 and −5, and also as the trapped hole distorts it. The elements' energies are our DFT code's too, as the chemical potentials are. The structures, the spins, the orbitals that decide which states count and the relaxation that follows a capture are VASP's. So are r²SCAN's own gap and band edges above.", "The level (−1/−5) takes more than one electron at once (negative U), and there the charge −2 lies 0.87 eV higher, −3 lies 1.14 eV higher and −4 lies 0.27 eV higher with its hole self-trapped (and its self-interaction taken out).", "At a charge of −5, its 5 nearest O (at first 1.78 to 2.04 Å away) move about 0.05 Å outwards. At a charge of −1, with two unpaired electrons and 97% of the atoms' spin on two O, its 5 nearest O (at first 1.78 to 2.04 Å away) move by up to 0.1 Å outwards and 0.5 Å inwards, and two O have formed a bond of 1.22 Å. At a charge of 0, with one unpaired electron and 88% of the atoms' spin on three O, one O atom nearby moves 1.3 Å, and then has 1 O at 1.22 Å. At a charge of +1, one O atom nearby moves 1.8 Å, into the empty site, and then has 2 O at 1.35 to 1.46 Å, while one other O atom moves 1.2 Å, and 4 atoms have between them formed 3 O–O bonds of 1.35 to 1.53 Å.", "The following capture's numbers are only for information, and aren't settled, since one of its two states is never stable. At a charge of −4 the defect can capture an electron from the conduction-band bottom, which frees 1.89 eV. The atoms then move, by 2.7 amu^½ Å in mass-weighted distance, and give 1.08 eV to phonons, so the emission peaks at 0.82 eV. Of that relaxation, 0.32 eV is the correction for the cell's size, mostly for the ions' polarisation beyond it. The motion and its forces are only those within the cell. By the forces that set off that motion, the phonons' mean energy is 88 meV, and so the Huang–Rhys factor is 12. That makes the band 0.72 eV wide at half its height in the cold, and 0.75 eV at 300 K. The two states' parabolas cross 0.15 eV up, which is the classical barrier to capture without light. Any error in HSE06's gap passes into these energies. This capture is at the level (−4/−5), 1.80 eV above the valence-band top and 1.89 eV below the conduction-band bottom. That isn't among the levels above, since the state at a charge of −4 misses being stable by 0.27 eV where it comes nearest. In that state the hole traps itself. 75% of its orbital is on one O, with 14% on another O nearby. The first O's bond to P, of 1.46 Å, lengthens by 0.08 Å.", "At a charge of −3 or above, the vacancy's holes can bond the anions around it in many ways. So further starting structures brought those anions together, or moved one towards the empty site. The most promising new structures, if any, were also relaxed in r²SCAN, and count where it finds them clearly lower. A still lower one isn't ruled out. At a charge of −5 the correction for the cell's size is 0.6 eV. It takes the charge as a point, and hasn't been tested here at so high a charge, so what rests on that state is less sure than usual.", "With the Fermi level at the valence-band top, the formation energy is 13.12 eV at a charge of −3 and 14.31 eV at −4. By these runs those charges are never stable.", "O₂ is taken as no richer than at 1000 K and 1 bar, and all else is at 0 K. With the Fermi level less than 0.47 eV below the conduction-band bottom its energy is below zero, so it would form until it had pushed the Fermi level back.", "Another form of this crystal is 1 meV per atom lower, so this one may be unstable to a distortion that this supercell can't hold."]}, "run_times": {"this_property": ["Our DFT code, r²SCAN single point (35 atoms, 24 k-points): 21 s on 4 vCPUs (AMD EPYC).", "Our DFT code, HSE06 single point with band energies (35 atoms, 24 k-points, bands at 4 k-points): 5.2 min on 16 vCPUs (AMD EPYC).", "Our DFT code, r²SCAN single point with band energies (35 atoms, 40 k-points, bands at 4 k-points): 15 s on 16 vCPUs (AMD EPYC).", "Our DFT code, r²SCAN DFPT Γ-point phonons, permittivity and Born charges with their ground state (35 atoms, 40 k-points, further k-points of its own for the field's response): 3.6 min on 16 vCPUs (AMD EPYC).", "pydefect, finite-size charge corrections, 83 runs: 2 to 15 s each on 4 vCPUs, summing to 4.8 min.", "Our DFT code, r²SCAN single point, 9 runs (1 k-point): from 37 s (104 atoms, charged cell) to 3.6 min (104 atoms, spin-polarised, charged cell) on 4 vCPUs (Intel Xeon), summing to 15 min.", "Our DFT code, r²SCAN single point with band energies (35 atoms, 40 k-points, bands at 13 k-points): 67 s on 4 vCPUs (Intel Xeon).", "Its runs, timed or not, include those on the perfect crystal, and any on an element, but not those behind its hull of competing phases."]}}